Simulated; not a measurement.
{"film": "amorphous Ga₂O₃", "defect": "one added H", "method": "Plane-wave PAW DFT in VASP 6.6.1, with the potentials In_d, Ga_d_GW, Zn, O and H, at 450 eV, in a periodic amorphous cell of about 72 metal atoms, made self-consistent at the one k-point (¼, ¼, ¼). Each run begins with a rough one in PBEsol, which in a charged cell gives a BRMIX warning, as it starts from neutral atoms. Every run is a single point at a structure that r²SCAN relaxed in our DFT code, in a cell that a learned potential had quenched. A defect's structure is a minimum from a search about one site. It needn't be the lowest there, nor its charge the stable one. The cell has one defect for about 100 O, and a uniform background cancels any charge. Its O are matched to the perfect film's by the least movement, which also names any vacant site, and a distance from the defect is from the nearest of that site and its H. r²SCAN and LAK are meta-GGAs, and HSE06 is a screened hybrid. A quadrupole coupling, as NMR sees it, is C_Q = eQV_zz/h, where V_zz is the largest principal value in size of the electric field gradient at the nucleus, with the atoms at rest and no spin. η is that tensor's asymmetry, from 0 to 1, and near 1 the sign of C_Q means little. Q is 2.85783 for ²H, −25.58 for ¹⁷O, 772 for ¹¹⁵In, 107 for ⁷¹Ga and 122 for ⁶⁷Zn, in mb (Pyykkö, Mol. Phys. 116, 1328, 2018), the last good to 8%. The cores are frozen, so their polarisation is left out. The atoms described are any H, any hydroxyl's O, the nearest metal to any H on metal and, where electrons are trapped, the nearby metal or pair of metals whose spheres gain most s electrons in r²SCAN. Beside an H, those must also match the metals that hold the electrons in our DFT code. If that leaves no O or no metal, the most changed one is added, which is that within 4 Å whose 1s level the defect moves most, up or down. In, Ga and Zn count as bonded to O within 2.65, 2.35 and 2.5 Å, and to H within 2.45, 2.2 and 2.25, and H to O within 1.3.", "film's_making": "The film is modelled by 8 cubic, periodic and stoichiometric cells of 180 atoms, with no surface and no hydrogen of their own. A learned potential cooled each from a melt, at 10 K/ps from 1,900 to 700 K, at no pressure. r²SCAN relaxed the cells to zero pressure, though a cube keeps a shear stress of about 1 GPa, and aged them: it put a vacancy (neutral, and +2) or a proton at each O, or a hydride beside each metal atom, relaxed, undid that and relaxed again, and kept any form that was over 0.04 eV lower with no O–O or metal–metal bond. A wider search can still find lower ones. A sputtered or ALD film isn't made so, and its structure may differ.", "known_errors": "Against PySCF's r²SCAN with all electrons in 11 small molecules, the gradients at In, Ga and Zn were on average 10 to 12% too small with the usual potentials, and 2 to 4% with semicore ones, which free the next s and p shells. With either they were about 4% too small at O, and 3% too large at H. In four cells of amorphous InGaZnO₄, semicore potentials raised In's by 10%, Ga's by 9% and Zn's by 4%. No value here is corrected for that. In five defects' cells with the usual potentials, a cutoff of 600 eV or four k-points moved an element's in r²SCAN by under 1% on average. No larger cell was tried, and no second code has repeated a film.", "lab_check": "Against seven measured couplings of Zn, Ga and O in crystalline oxides and hydroxides, r²SCAN's median miss was 20%, which misses our bar of 15%, LAK's 20% and HSE06's 18%. r²SCAN's were 20 to 26% too small at three Ga, 43% at the one Zn, and up to 17% too large at three O. With semicore potentials, which we tried afterwards, its median miss was 18%. We found none at In or H, or in a film.", "series": "Quadrupole couplings: added H atoms in amorphous Ga₂O₃", "cell": {"name": "cell 6, site 102", "atoms_with_no_defect": "Ga72 O108", "side_Å": 12.91, "film's_density_g/cm³": 5.26}, "charge": "+1", "hydrogen_is": "a hydroxyl", "atoms_within_4_Å_of_the_defect_or_described_below,_by_their_numbers_in_this_cell,_xyz_in_Å": "H 180: 0.00 0.00 0.00; O 147: 0.25 -0.89 0.32; O 153: -0.28 0.86 -1.68; Ga 5: 2.40 -0.76 -0.06; Ga 18: -0.88 -2.29 -0.66; O 129: -0.08 2.25 1.19; O 168: 2.34 1.06 -0.10; Ga 39: -0.58 -1.23 2.24; Ga 62: 0.69 -0.48 -2.63; Ga 15: -2.23 0.76 -1.52; O 84: 0.54 0.23 2.75; O 155: -2.41 -1.15 -1.22; O 115: -1.81 -2.15 1.07; Ga 6: 1.79 2.21 1.21; O 174: 2.19 -1.25 -1.83; O 96: -3.04 0.83 0.24; O 102: -0.24 -2.05 -2.43; Ga 10: -0.96 1.48 2.74; Ga 48: 0.18 2.63 -2.18; O 133: 2.55 -1.73 1.47; O 91: -1.94 -0.16 2.98; Ga 11: -3.44 -1.02 0.42; O 117: 0.52 -3.66 -0.42", "about_this_form": ["A wider search in r²SCAN has since found a lower form at this site and charge."], "nuclei": [{"nucleus": "²H of atom 180", "is": "a hydroxyl's H", "neighbours_(and_how_many_O_each_metal_has)": "nearest O at 0.979 and 1.91 Å; its O has Ga at 2.05 Å (6 O), Ga at 2.12 Å (5 O), Ga at 2.19 Å (5 O)", "C_Q_MHz": {"r²SCAN": 0.253, "LAK": 0.252, "HSE06": 0.254}, "η": {"r²SCAN": 0.03, "LAK": 0.03, "HSE06": 0.03}}, {"nucleus": "¹⁷O of atom 147", "is": "a hydroxyl's O", "neighbours_(and_how_many_O_each_metal_has)": "Ga at 2.05 Å (6 O), Ga at 2.12 Å (5 O), Ga at 2.19 Å (5 O); H at 0.979 Å", "from_the_defect_Å": 0.98, "in_the_perfect_film": "Ga at 1.84 Å (4 O), Ga at 1.88 Å (5 O), Ga at 1.95 Å (6 O)", "moved_from_there_Å": 0.28, "in_the_perfect_film_in_r²SCAN": {"C_Q_MHz": 4.9, "η": 0.48}, "C_Q_MHz": {"r²SCAN": -5.13, "LAK": -5.47, "HSE06": -5.13}, "η": {"r²SCAN": 0.22, "LAK": 0.2, "HSE06": 0.21}}, {"nucleus": "⁷¹Ga of atom 5", "is": "the most changed metal within 4 Å", "neighbours": "O at 1.82, 1.82, 1.85, 2.10 and 2.19 Å; nearest metal Ga at 2.94 Å", "from_the_defect_Å": 2.52, "in_the_perfect_film": "O at 1.83, 1.84, 1.85 and 1.87 Å; nearest metal Ga at 3.09 Å", "moved_from_there_Å": 0.64, "in_the_perfect_film_in_r²SCAN": {"C_Q_MHz": -13.5, "η": 0.8}, "C_Q_MHz": {"r²SCAN": 29.4, "LAK": 29.9, "HSE06": 30.5}, "η": {"r²SCAN": 0.55, "LAK": 0.55, "HSE06": 0.55}}], "other_atoms_within_4_Å": {"columns": "the atom (and its neighbours), its distance from the defect in Å, C_Q in MHz in the perfect film in r²SCAN, the same here in r²SCAN, LAK and HSE06, and η here in r²SCAN", "rows": ["O 153 (Ga3) 1.91 6.12 5.28 5.04 5.41 0.40", "Ga 18 (6 O) 2.54 -11.4 -10.2 -10.3 -10.4 0.18", "O 129 (Ga3) 2.55 5.36 5.05 4.73 5.21 0.43", "O 168 (Ga3) 2.57 6.11 5.99 5.63 6.16 0.28", "Ga 39 (5 O) 2.62 -12.0 20.7 20.9 21.2 0.17", "Ga 62 (4 O, was 5 O) 2.76 -20.7 19.0 19.0 19.4 0.86", "Ga 15 (5 O) 2.80 -15.1 21.9 22.0 22.6 0.12", "O 84 (Ga3) 2.81 3.78 -4.11 -3.90 -4.26 0.86", "O 155 (Ga4) 2.93 -1.85 -1.90 -1.82 -1.97 0.53", "O 115 (Ga4) 3.01 -2.03 2.35 2.30 -2.35 0.94", "Ga 6 (4 O) 3.09 9.1 6.7 6.7 6.7 0.49", "O 174 (Ga3) 3.12 6.31 5.58 5.33 5.70 0.27", "O 96 (Ga3) 3.16 5.14 4.94 4.58 5.15 0.59", "O 102 (Ga3) 3.19 5.02 4.22 4.01 4.30 0.66", "Ga 10 (5 O) 3.26 19.3 18.1 18.1 18.5 0.46", "Ga 48 (4 O) 3.42 14.6 -12.7 -12.8 -13.2 0.74", "O 133 (Ga3) 3.42 5.22 -4.80 -4.53 -4.96 0.96", "O 91 (Ga3) 3.56 5.62 5.38 5.01 5.57 0.56", "Ga 11 (5 O) 3.62 -25.3 27.6 27.8 28.3 0.86", "O 117 (Ga4) 3.72 3.87 -3.30 -3.10 -3.39 0.58"]}, "run_times": ["r²SCAN ground state, with core levels and field gradients, in VASP, 2 runs (180 to 181 atoms): 647 to 697 s each on 16 vCPUs (AMD EPYC).", "LAK ground state, with core levels and field gradients, in VASP (181 atoms): 592 s on 16 vCPUs (Intel Xeon).", "HSE06 ground state, with core levels and field gradients, in VASP (181 atoms): 2,686 s on 16 vCPUs (AMD EPYC)."]}